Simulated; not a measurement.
{"formula": "Tm3Fe2Ge3", "space_group": "Cmcm", "property": "electric field gradients and quadrupole couplings", "method": {"name": "r²SCAN", "program": "our DFT code", "known_error": "In our tests on 74 crystals, none a known magnet or with a U, 83 quadrupole couplings lay typically 10% from the measured ones, but small ones can be far off, and in four salts with nearly degenerate d orbitals Fe's Mössbauer splittings were mostly 1.6 to 3 times too large."}, "notes": ["The gradients are for atoms at rest. Vzz is the tensor's principal value of largest size. A coupling is the size of eQVzz/h, for the isotope's tabulated quadrupole moment Q (Stone, IAEA, INDC(NDS)-0833, 2021). A site's number counts its element's sites in the structure's order.", "In our tests on five metals of lanthanides with 4f in the core, each relaxed in both codes, our DFT code's and VASP's gradients at atoms other than the lanthanide and Pt differed by up to a quarter, and small ones and their asymmetries by more.", "Any hyperfine field from the 4f moments of Tm is left out.", "The remaining notes are on the crystal's structure and ground state.", "Tm is calculated as trivalent, with its 4f electrons held in the core, so their moment and levels are left out. Its PAW file is pslibrary's, regenerated with an added f projector that was set by agreement with VASP.", "r²SCAN puts the magnetic metals Cr, Fe and Co too low in energy beside many of their compounds, so one that has been made can seem unstable, most of all where that element is among its competing phases.", "r²SCAN can give a metal moments that are too large, or that the real one lacks, and can choose the wrong order."], "caution": "Some of these results are doubtful; see the notes after them.", "values": {"sites": {"Tm1": {"Vzz_1e21_V_per_m2": null}, "Tm2": {"Vzz_1e21_V_per_m2": null}, "Fe": {"Vzz_1e21_V_per_m2": 5.96, "asymmetry": 0.36}, "Ge1": {"Vzz_1e21_V_per_m2": -3.05, "asymmetry": 0.16, "isotope": "73Ge", "quadrupole_coupling_size_MHz": 14.4, "highest_NQR_line_MHz": 2.4}, "Ge2": {"Vzz_1e21_V_per_m2": 10.3, "asymmetry": 0.32, "isotope": "73Ge", "quadrupole_coupling_size_MHz": 48.8, "highest_NQR_line_MHz": 8.07}}}, "structure": {"cell": {"a": 4.168, "b": 10.508, "c": 13.762}, "sites": [["Tm", "4c", 0, 0.1409, 0.25], ["Tm", "8f", 0, 0.4203, 0.1114], ["Fe", "8f", 0, 0.2855, 0.5882], ["Ge", "4c", 0, 0.8387, 0.25], ["Ge", "8f", 0, 0.1184, 0.0422]], "relaxed_in": "r²SCAN", "starting_structure": "a calculated one from the Materials Project"}, "ground_state": {"method": "r²SCAN", "program": "our DFT code", "energy_above_hull_meV_per_atom": 50, "magnetic_order_without_4f_moments": "ferrimagnetic"}, "notes_on_the_results": {"notes": ["In 10²¹ V/m², Vzz comes out as −13.6 (asymmetry 0.23) at Tm1 and −5.35 (asymmetry 0.14) at Tm2. That isn't given as a value, since the 4f electrons are frozen as a round shell, which leaves out their own gradient.", "By Löwdin's projections, Ge1's p orbital along the axis of Vzz holds 1.14 electrons, and the two across it 1.11 each on average; Ge2's p orbital along the axis of Vzz holds 0.96 electrons, and the two across it 1.15 each on average. These counts move charge from anions to cations, so they compare only between sites with like neighbours, and to about 0.03 electron. In our tests an imbalance of under 0.2 electron followed the gradient poorly.", "At Fe, a coarser mesh of k-points may change the gradient by up to a quarter, or by 0.04 × 10²¹ V/m² where it is small.", "The gradients are those of the magnetic state, whose order, uneven filling of the orbitals or slight distortion can give a site a gradient or an asymmetry that the structure's symmetry forbids. Where it makes a site's atoms differ, the largest is given. Vzz runs from −3.05 to −2.18 at Ge1, from +9.6 to +10.3 at Ge2, from −13.6 to −11.9 at Tm1, from −5.35 to −4.50 at Tm2 and from −2.62 to +5.96 at Fe. An NQR line leaves out the hyperfine field of that order, which would split it.", "The remaining notes are on the crystal's structure and ground state.", "In its magnetic order, a distortion shifts atoms by up to 0.07 Å, which is averaged out in the structure that is given."]}, "run_times": {"this_property": ["Our DFT code, r²SCAN single point with electric field gradients, 2 runs (32 atoms, spin-polarised): 3.3 min (96 k-points) and 5.1 min (180 k-points) on 16 vCPUs (AMD EPYC).", "Our DFT code, r²SCAN single point (32 atoms, 144 k-points, spin-polarised): 5.3 min on 16 vCPUs (AMD EPYC).", "Together these used 3.6 vCPU-hours."]}}